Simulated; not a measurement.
{"formula": "Y5Pd2Al", "space_group": "I4/mcm", "property": "relaxed structure and formation energy", "method": {"name": "r²SCAN", "program": "dft", "known_error": "On alloys and other crystals with few anions or none in our tests, it missed measured formation enthalpies by 0.05 eV per atom and volumes by 1.5% on average. Its competing phases and elements may have used any of our builds. Put on one zero, their energies agreed within 0.13 meV per atom in nine of ten, but about one magnetic run in fifty ended in another state."}, "notes": ["A learned potential took the relaxation's first steps, and DFT finished it. No distortion of lower symmetry was looked for, except any that an order of spins or orbitals brings, so the crystal may be unstable against one.", "The hull is built from a list of measured and predicted phases of these elements, in the same method. Most of those were relaxed by a learned potential and then loosely by DFT, which in a few left the potential's cell as it was.", "In our tests the cohesive energies of 22 transition metals missed by 0.4 eV per atom on average, and a compound carries its elements' errors in proportion.", "The states at the Fermi level are averaged over about 0.1 eV.", "A label such as Y1 counts that element's sites, in the structure's order.", "The formation energy is relative to hcp Y (ferromagnetic in r²SCAN, unlike the real metal; the moments lower that metal by about 40 meV per Y atom), fcc Pd (ferromagnetic in r²SCAN, unlike the real metal; the moments lower that metal by about 10 meV per Pd atom) and fcc Al.", "Our list of phases has no other structure of this formula, so none was compared."], "caution": "Some of these results are doubtful; see the notes after them.", "values": {"formation_energy_eV_per_atom": -0.58, "energy_above_hull_meV_per_atom": 21, "cohesive_energy_eV_per_atom": 4.63, "band_gap_eV": 0.0, "states_at_fermi_level_per_eV_per_atom": 0.94, "unenhanced_sommerfeld_coefficient_mJ_per_K2_per_mol_of_atoms": 2.22, "density_g_per_cm3": 5.57, "volume_Å3_per_atom": 25.5, "magnetic_order": "ferromagnetic", "kind_of_order_is_decided_in_this_method": true, "net_moment_μB_per_formula_unit": 0.72, "dimensions_of_bonding": 3, "is_polar": false, "nearest_neighbours_Å": {"Pd–Pd": 2.91, "Y–Pd": 2.98, "Y–Al": 3.26}, "neighbours": {"Y1": "4 Pd at 3.03 Å, 2 Al at 3.38 Å and 8 Y at 3.50 Å", "Y2": "3 Pd (1 at 2.98 and 2 at 3.00 Å), 2 Al at 3.26 Å and 7 Y at 3.50 to 3.87 Å", "Pd": "1 Pd at 2.91 Å and 8 Y (2 at 2.98, 4 at 3.00 and 2 at 3.03 Å)", "Al": "10 Y (8 at 3.26 and 2 at 3.38 Å)"}, "lowest_mixture_of_other_formulas": [{"formula": "Y4PdAl", "space_group": "F-43m", "share_of_atoms": 0.75, "formation_energy_eV_per_atom": -0.494, "structure_is_by_analogy": true}, {"formula": "YPd", "space_group": "Cmcm", "share_of_atoms": 0.25, "formation_energy_eV_per_atom": -0.921, "structure_is_from": "the Materials Project"}], "energy_above_that_mixture_meV_per_atom": 21}, "structure": {"cell": {"a": 7.766, "c": 13.531}, "sites": [["Y", "4c", 0, 0, 0], ["Y", "16l", 0.161, 0.661, 0.1428], ["Pd", "8h", 0.3676, 0.8676, 0], ["Al", "4a", 0, 0, 0.25]], "relaxed_in": "r²SCAN", "before_relaxation": {"source": "a calculated one from the Alexandria database", "space_group": "I4/mcm", "cell": {"a": 7.796, "c": 13.502}, "sites": [["Y", "4c", 0, 0, 0], ["Y", "16l", 0.1605, 0.6605, 0.1438], ["Pd", "8h", 0.3671, 0.8671, 0], ["Al", "4a", 0, 0, 0.25]]}}, "notes_on_the_results": {"notes": ["The relaxed crystal is itself among the listed phases, one from Alexandria.", "DFT often gives a metal weak moments that the real one lacks, so this one's may not be real."]}, "run_times": {"relaxation_and_ground_state": ["The learned potential PET-MAD, first guess at the structure, which DFT may not use (16 atoms): 9 s on 4 vCPUs (Intel Xeon).", "r²SCAN single point, 2 runs (16 atoms): 14 s (5×5×5 k-mesh, light settings) and 25 s (3×3×3 k-mesh, spin-polarised) on 4 vCPUs (AMD EPYC).", "r²SCAN single point, 9 runs (16 atoms): from 9 s (245 k-points) to 38 s (5×5×5 k-mesh, spin-polarised, light settings) on 16 vCPUs (AMD EPYC), summing to 3.1 min.", "r²SCAN relaxation (16 atoms, 5×5×5 k-mesh, spin-polarised, 4 steps): 33 s on 16 vCPUs (AMD EPYC).", "r²SCAN single point with band energies (16 atoms, 245 k-points, bands at 70 k-points, spin-polarised): 42 s on 16 vCPUs (AMD EPYC).", "Together these used 72 vCPU-minutes."]}}